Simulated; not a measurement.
{"formula": "Ta4Nb3Ru", "space_group": "P4/mmm", "property": "Mössbauer parameters", "of": {"nucleus": "99Ru"}, "method": {"name": "r²SCAN", "program": "dft", "known_error": "In our tests its isomer shifts missed 11 measured ones by 0.06 mm/s on average, of a range of 1.9."}, "notes": ["The parameters are for atoms at rest. Velocities are for the γ ray of 89.4 keV. The coupling is eQVzz, for the excited level's tabulated quadrupole moment Q of +231 mb (Stone, IAEA, INDC(NDS)-0833, 2021).", "The isomer shift is against Ru metal, from the density at the nucleus by a straight line that is fitted to the measured shifts of 11 sites. Four of those are complex ions, which we calculated in salts of our own choice. We haven't compared this nucleus's calculated couplings with measured ones.", "Spin–orbit coupling is left out, which can move the gradients at and beside Ta. In our tests it moved some heavy elements' by next to nothing, and Bi's in Bi₂Se₃ by over half."], "structure": {"cell": {"a": 3.241, "c": 13.214}, "sites": [["Ta", "2g", 0, 0, 0.1292], ["Ta", "2g", 0, 0, 0.3811], ["Nb", "1c", 0.5, 0.5, 0], ["Nb", "2h", 0.5, 0.5, 0.2539], ["Ru", "1d", 0.5, 0.5, 0.5]], "relaxed_in": "r²SCAN", "starting_structure": "a calculated one from the Alexandria database"}, "values": {"sites": {"Ru": {"isomer_shift_mm_per_s": -0.06, "quadrupole_coupling_mm_per_s": -0.66, "Vzz_1e21_V_per_m2": -8.57, "asymmetry": 0, "Vzz_axis": "along c"}}}, "ground_state": {"method": "r²SCAN", "program": "dft", "energy_above_hull_meV_per_atom": 39, "magnetic_order": "none"}, "notes_on_the_results": {"notes": ["By Löwdin's projections, Ru's d orbitals hold 7.33 electrons, and dxy + dx²−y² − (dxz + dyz)/2 − dz² is −0.01, with z along the axis of Vzz. These counts move charge from anions to cations, so they compare only between sites with like neighbours, and to about 0.03 electron. A positive imbalance makes Vzz more positive, but uneven p orbitals, which aren't counted, often outweigh it."]}, "run_times": {"this_property": ["r²SCAN single point with electric field gradients (8 atoms, 2,888 k-points): 14 s on 16 vCPUs (AMD EPYC).", "r²SCAN single point with electric field gradients (8 atoms, 1,350 k-points): 22 s on 4 vCPUs (AMD EPYC).", "r²SCAN single point (8 atoms, 676 k-points): 23 s on 4 vCPUs (AMD EPYC).", "Together these used 6.7 vCPU-minutes."]}}